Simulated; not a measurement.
{"formula": "Rb2MgCdAs2", "space_group": "P-4m2", "property": "relaxed structure and formation energy", "method": {"name": "r²SCAN+rVV10", "program": "dft"}, "notes": ["A learned potential took the relaxation's first steps, and DFT finished it. No distortion of lower symmetry was looked for, except any that an order of spins or orbitals brings, so the crystal may be unstable against one.", "The hull is built from a list of measured and predicted phases of these elements, in the same method. Most of those were relaxed by a learned potential and then loosely by DFT, which in a few left the potential's cell as it was.", "The formation energy is relative to bcc Rb, hcp Mg, hcp Cd and grey As.", "Our list of phases has no other structure of this formula, so none was compared."], "caution": "Some of these results are doubtful; see the notes after them.", "values": {"formation_energy_eV_per_atom": -0.694, "energy_above_hull_meV_per_atom": 0, "cohesive_energy_eV_per_atom": 2.52, "band_gap_eV": 0.92, "gap_is_direct": false, "least_direct_gap_eV": 1.0, "density_g_per_cm3": 4.46, "volume_Å3_per_atom": 28.42, "magnetic_order": "none", "dimensions_of_bonding": 3, "is_polar": false, "nearest_neighbours_Å": {"Cd–As": 2.76, "Mg–As": 2.76, "Rb–As": 3.51}, "neighbours": {"Rb": "5 As (4 at 3.51 and 1 at 3.70 Å), 2 Mg at 3.69 Å and 2 Cd at 3.69 Å", "Mg": "4 As at 2.76 Å and 4 Cd at 3.24 Å [MgAs₄ tetrahedron]", "Cd": "4 As at 2.76 Å and 4 Mg at 3.24 Å [CdAs₄ tetrahedron]", "As": "2 Mg at 2.76 Å, 2 Cd at 2.76 Å and 5 Rb (4 at 3.51 and 1 at 3.70 Å)"}, "shortest_distances_of_other_pairs_Å": {"Rb–Rb": 3.99}, "lowest_mixture_of_other_formulas": [{"formula": "RbCdAs", "space_group": "P4/nmm", "share_of_atoms": 0.5, "formation_energy_eV_per_atom": -0.542, "structure_is_by_analogy": true}, {"formula": "RbMgAs", "space_group": "P4/nmm", "share_of_atoms": 0.5, "formation_energy_eV_per_atom": -0.837, "structure_is_by_analogy": true}], "energy_above_that_mixture_meV_per_atom": -4}, "structure": {"cell": {"a": 4.579, "c": 8.134}, "sites": [["Rb", "2g", 0, 0.5, 0.3562], ["Mg", "1a", 0, 0, 0], ["Cd", "1b", 0.5, 0.5, 0], ["As", "2g", 0, 0.5, 0.8105]], "relaxed_in": "r²SCAN+rVV10", "before_relaxation": {"source": "a calculated one from the Open Quantum Materials Database", "space_group": "P-4m2", "cell": {"a": 4.635, "c": 8.285}, "sites": [["Rb", "2g", 0, 0.5, 0.3508], ["Mg", "1a", 0, 0, 0], ["Cd", "1b", 0.5, 0.5, 0], ["As", "2g", 0, 0.5, 0.811]]}}, "notes_on_the_results": {"notes": ["Through its 4 As, Mg shares edges with 4 Cd, and corners with 4 Mg (Mg–As–Mg 112°). Through its 4 As, Cd shares edges with 4 Mg, and corners with 4 Cd (Cd–As–Cd 112°). That count leaves out Rb.", "The relaxed crystal is itself among the listed phases, one from OQMD.", "No moments survive from a start with parallel spins.", "The band gap is indirect, from Z to Γ. The least direct gap lies at Γ.", "At its size, the gap in r²SCAN+rVV10 is typically 20 to 40% too narrow, by our tests, and can be under half the real one."], "on_the_method": {"known_error": "On compounds with a large volume per atom in our tests, it missed measured formation enthalpies by 0.06 eV per atom and volumes by 1.7% on average. Its competing phases and elements may have used any of our builds. Put on one zero, their energies agreed within 0.13 meV per atom in nine of ten, but about one magnetic run in fifty ended in another state."}}, "run_times": {"relaxation_and_ground_state": ["The learned potential PET-MAD, first guess at the structure, which DFT may not use (6 atoms): 9 s on 4 vCPUs (Intel Xeon).", "r²SCAN+rVV10 single point, 3 runs (6 atoms): from 15 s (256 k-points) to 20 s (75 k-points, spin-polarised) on 4 vCPUs (Intel Xeon), summing to 52 s.", "r²SCAN+rVV10 relaxation (6 atoms, 100 k-points, 6 steps): 26 s on 4 vCPUs (Intel Xeon).", "r²SCAN+rVV10 single point with band energies, 2 runs (6 atoms, 128 k-points): 18 s (bands at 6 k-points) and 28 s (bands at 92 k-points) on 4 vCPUs (Intel Xeon).", "Together these used 8.9 vCPU-minutes."]}}